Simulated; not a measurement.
{"formula": "WMo3Se8", "space_group": "P-6m2", "property": "lattice thermal conductivity", "of": {"temperature_K": 300}, "method": {"name": "the phonons' Boltzmann equation with three-phonon, four-phonon and isotope scattering, and wave-like tunnelling between branches, on forces from r²SCAN+rVV10", "program": "The DFT code, phono3py 4.13 and FourPhonon 1.3, with our own scripts for the force constants", "known_error": "In our test of r²SCAN+rVV10 near 300 K on 14 crystals of layers or chains, and none of molecules, it was typically a factor of 1.4 from the measured value, and mostly too high."}, "notes": ["W and Mo are ordered here on sites with like surroundings, over which a real sample may mix them at random. The conductivity is the ordered model's. Scattering by disorder is left out, so the disordered alloy's may be several times lower, above all where it mixes unlike masses.", "The conductivity is a mean over directions, for the perfect lattice as it is at 0 K, whether or not that survives to this temperature.", "The force constants were fitted to the forces in 90 randomly displaced supercells, with Born charges found by perturbation theory with r²SCAN.", "Across weak bonds the value is the least sure: in three layered crystals, other random supercells moved it by 11 to 24%, and the ratio of the best direction to the worst by up to 37%.", "The strongest bonds set the cubic forces' share, which says little of a loosely held atom.", "The carriers' medians are weighted by the heat that each mode carries, and that of the free path needn't be the product of the other two. These medians follow whichever modes still carry the heat, so more scattering can raise them.", "The carriers' speed along a direction is only its part that way, and the figures that name no direction are of the mean.", "Branches are counted from the lowest at each wavevector.", "The phonons' mesh has 675 wavevectors, and a listed mode's share of the heat is that of all its equivalent wavevectors together. The modes nearest Γ also stand for the longer waves that the mesh misses, so their shares, and those of the lowest frequencies, depend on the mesh.", "The grains' walls are taken to scatter every phonon.", "Wavevectors q are in the reciprocal axes of the conventional cell.", "The values leave out spin–orbit coupling."], "caution": "Some of these results are doubtful; see the notes after them.", "structure": {"cell": {"a": 3.304, "c": 26.212}, "sites": [["W", "1a", 0, 0, 0], ["Mo", "1b", 0, 0, 0.5], ["Mo", "2h", "1/3", "2/3", 0.2502], ["Se", "2g", 0, 0, 0.187], ["Se", "2g", 0, 0, 0.3135], ["Se", "2h", "1/3", "2/3", 0.0635], ["Se", "2h", "1/3", "2/3", 0.4368]], "relaxed_in": "r²SCAN+rVV10", "starting_structure": "a calculated one from the Alexandria database"}, "values": {"conductivity_W_per_m_K": 34, "conductivity_by_axis_W_per_m_K": {"a": 51, "b": 51, "c": 1.5}, "isotopically_pure_conductivity_W_per_m_K": 38, "conductivity_in_100_nm_grains_W_per_m_K": 15, "lattice_thermal_diffusivity_mm2_per_s": 19, "isochoric_heat_capacity_MJ_per_m3_K": 1.84, "heat_carriers": {"median_free_path_nm": 130, "median_speed_km_per_s": 2.8, "median_lifetime_ps": 38, "percent_of_heat_capacity_that_carries_half_the_heat": 3.5}, "heat_carriers_along_the_best_direction": {"median_speed_km_per_s": 2.4, "median_lifetime_ps": 37, "percent_of_heat_capacity_that_carries_half_the_heat": 2.0}, "heat_carriers_along_the_worst_direction": {"median_speed_km_per_s": 1.4, "median_lifetime_ps": 140, "percent_of_heat_capacity_that_carries_half_the_heat": 0.09}, "frequency_below_which_heat_is_carried_cm-1": {"50%": 69, "90%": 121}, "percent_of_heat_by_frequency_cm-1": {"0 to 40": 18, "40 to 60": 22, "60 to 80": 22, "80 to 100": 16, "100 to 120": 11, "120 to 140": 7, "over 140": 4}, "percent_of_heat_by_branch": {"1": 10, "2": 8, "3": 7, "4": 7, "5": 7, "6": 7, "7 to 36": 53}, "modes_that_carry_the_most_heat": [{"branch": 10, "at": "q = (1/15, 0, 1/3)", "equivalent_wavevectors": 12, "frequency_cm-1": 41, "speed_km_per_s": 4.7, "lifetime_ps": 140, "percent_of_heat": 3.4}, {"branch": 8, "at": "q = (1/15, 0, 1/3)", "equivalent_wavevectors": 12, "frequency_cm-1": 38, "speed_km_per_s": 3.8, "lifetime_ps": 97, "percent_of_heat": 2.6}, {"branch": 8, "at": "q = (1/15, 0, 0)", "equivalent_wavevectors": 6, "frequency_cm-1": 38, "speed_km_per_s": 4.5, "lifetime_ps": 110, "percent_of_heat": 2.3}, {"branch": 11, "at": "q = (1/15, 0, 1/3)", "equivalent_wavevectors": 12, "frequency_cm-1": 44, "speed_km_per_s": 4.1, "lifetime_ps": 87, "percent_of_heat": 1.9}, {"branch": 12, "at": "q = (1/15, 0, 1/3)", "equivalent_wavevectors": 12, "frequency_cm-1": 46, "speed_km_per_s": 4.1, "lifetime_ps": 72, "percent_of_heat": 1.6}, {"branch": 3, "at": "q = (1/15, 0, 1/3)", "equivalent_wavevectors": 12, "frequency_cm-1": 25, "speed_km_per_s": 2.9, "lifetime_ps": 110, "percent_of_heat": 1.5}, {"branch": 9, "at": "q = (2/15, 0, 1/3)", "equivalent_wavevectors": 12, "frequency_cm-1": 71, "speed_km_per_s": 3.8, "lifetime_ps": 82, "percent_of_heat": 1.4}, {"branch": 9, "at": "q = (2/15, 1/15, 1/3)", "equivalent_wavevectors": 24, "frequency_cm-1": 87, "speed_km_per_s": 3.2, "lifetime_ps": 50, "percent_of_heat": 1.4}], "heat_capacity_weighted_anharmonic_linewidth_percent_of_frequency": 0.27, "cubic_forces_at_classical_thermal_displacements_percent_of_harmonic": 12, "four_phonon_percent_of_heat_carrying_phonons_scattering": 2, "tunnelling_percent_of_conductivity": 0}, "ground_state": {"method": "r²SCAN+rVV10", "program": "dft", "energy_above_hull_meV_per_atom": 0, "magnetic_order": "none"}, "notes_on_the_results": {"notes": ["The conductivity would be 3% higher without four-phonon scattering, and 16% lower in the relaxation-time approximation.", "Our own correction for the longest sound waves, which phono3py's mesh samples poorly, gives 5% of the conductivity.", "In its harmonic spectrum, by frozen waves, a mode at Γ or on the zone's boundary is too soft, beside the calculation's noise, to be sure of its frequency or that it's real.", "The remaining notes are on the crystal's structure and ground state.", "The crystal's relaxation began in space group P3m1 with 12 atoms in the primitive cell, and ended within 0.03 Å of the higher symmetry of space group P-6m2.", "At its size, the gap in r²SCAN+rVV10 is typically 20 to 40% too narrow, by our tests, and can be under half the real one."]}, "run_times": {"this_property": ["Drawing of randomly displaced supercells: 1 s on 4 vCPUs (AMD EPYC).", "r²SCAN+rVV10 single point, 94 runs: from 8 s (36 atoms, 9 k-points) to 39 s (60 atoms, 12 k-points) on 16 vCPUs, summing to 31 min.", "r²SCAN DFPT permittivity and Born charges with their ground state (12 atoms, 200 k-points, 200-point k-mesh for the density and further k-points of its own for the field's response): 31 s on 16 vCPUs (AMD EPYC).", "phono3py and FourPhonon, phonon Boltzmann transport with three-phonon scattering and randomly sampled four-phonon processes, after a fit of force constants to given forces (12 atoms, 675 three-phonon q-points): 5.6 min on 16 vCPUs (AMD EPYC).", "Together these used 9.8 vCPU-hours."]}}